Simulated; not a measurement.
{"formula": "Sr2FeSbO6", "space_group": "C2/m", "property": "band gap and magnetic moments under pressure", "method": {"name": "r²SCAN+U (U = 2.5 eV on Fe), from cells of slightly less and more volume with the shape and atoms relaxed, at 0 K", "program": "dft", "known_error": "In our tests of r²SCAN on nine mostly stiff crystals without moments, the gap's dE/d ln V was on average 1.0 eV from the measured one and its dE/dP 7 meV per GPa, though a soft crystal's error per GPa can be many times that, and those tests say nothing of a magnet's slopes."}, "notes": ["The slopes leave out spin–orbit coupling, which can change them.", "The remaining notes are on the crystal's structure and ground state.", "In our tests on oxides, the gap in r²SCAN with a U missed measured ones by 0.5 eV on average, and was about as often too wide as too narrow.", "r²SCAN+U can choose the wrong magnetic order, or give one to a crystal that really has none."], "caution": "Some of these results are doubtful; see the notes after them.", "structure": {"cell": {"a": 9.705, "b": 5.601, "c": 5.637, "beta": 125.49}, "sites": [["Sr", "4i", 0.2501, 0, 0.7476], ["Fe", "2a", 0, 0, 0], ["Sb", "2d", 0, 0.5, 0.5], ["O", "4i", 0.2522, 0, 0.2009], ["O", "8j", 0.0269, 0.2519, 0.2795]], "relaxed_in": "r²SCAN+U (U = 2.5 eV on Fe)", "starting_structure": "a calculated one from the Materials Project"}, "values": {"gap_slope_with_pressure_meV_per_GPa": 8.5, "gap_slope_with_log_volume_eV": -1.41, "least_direct_gap_slope_with_log_volume_eV": 0.05, "log_moment_slope_with_log_volume": 0.01, "hydrostatic_bulk_modulus_GPa": 166}, "ground_state": {"method": "r²SCAN+U", "program": "dft", "energy_above_hull_meV_per_atom": 0, "band_gap_eV": 2.49, "band_gap_with_spin_orbit_eV": 2.49, "magnetic_order": "antiferromagnetic"}, "notes_on_the_results": {"notes": ["With 2% less and more volume (steps of 0.02 in ln V), and the shape and atoms relaxed, in the same magnetic order, the pressure changes by +3.46 and −3.16 GPa, which is a bulk modulus of 166 GPa. Each 1% of volume changes a by 0.34%, b by 0.34% and c by 0.30%, and the angles too.", "The r²SCAN+U gap changes by +25 meV when squeezed and by −32 meV when stretched, so dE/d ln V is −1.41 eV and dE/dP is 8.5 meV per GPa.", "The least direct gap changes by −4 meV when squeezed and by −1 meV when stretched, so its dE/d ln V is 0.05 eV and its dE/dP is −0.3 meV per GPa. The two sides differ, so that slope is rough.", "The integral of the spin density's size, which is 0.49 μB per atom, changes by −0.02% when squeezed and by +0.01% when stretched, so d ln m/d ln V is 0.01.", "Its elastic constants didn't settle whether the structure is mechanically stable, and these results are for it with its symmetry kept.", "A slope of under 1 eV in the volume is within the method's error, so even its sign is unsure.", "The remaining notes are on the crystal's structure and ground state.", "In its magnetic order, a distortion shifts atoms by up to 0.01 Å, which is averaged out in the structure that is given."]}, "run_times": {"this_property": ["r²SCAN+U relaxation in a fixed cell, 9 runs (20 atoms, 150 k-points, spin-polarised): from 25 s (1 step) to 69 s (6 steps) on 16 vCPUs (AMD EPYC), summing to 6.5 min.", "r²SCAN+U single point with band energies, 3 runs (20 atoms, 150 k-points, spin-polarised): from 30 s (bands at 67 k-points) to 65 s (bands at 82 k-points) on 16 vCPUs, summing to 2.2 min.", "Together these used 2.3 vCPU-hours."]}}